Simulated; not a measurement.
{"formula": "NaCo(SO4)F·2H2O", "space_group": "P2_1/m", "property": "dielectric response", "method": {"name": "r²SCAN+U (U = 2.3 eV on Co) finite displacements for the vibrations and the Born charges, by forces and Berry phases, and HSE06 perturbation theory for the electronic permittivity, at 0 K, in its magnetic order", "program": "dft", "known_error": "In our tests of this method on magnetic insulators in which HSE06 gave a value, most of them with a U, the electronic permittivity was typically 5% from the measured one (12 crystals, whose mean errors reached 10%), and the static one typically 7% (15, many measured at room temperature, whose mean errors reached 21%), but no tested crystal was molecular or hydrogen-bonded."}, "notes": ["Perturbation theory here doesn't take r²SCAN with spin, so the electronic permittivity is HSE06's, on the same structure.", "Harmonic stretches of bonds to H lie several per cent above the real ones.", "Any group that turns in the real crystal, and would add to the static permittivity, is held here in one orientation.", "The indices and the reflectance, at normal incidence, hold well below the gap and above the vibrations, and the polarisability is by Clausius and Mossotti's relation. A single permittivity is a mean over directions, and the single index and the reflectance follow from the mean electronic permittivity. The principal indices are listed lowest first, and the birefringence is their spread.", "Tensors have x along a and y in the plane of a and b, and a Born tensor is that of the atom at its site's listed position, with a row for each direction of the field. An element's sites are numbered in the structure's order.", "The listed frequencies are harmonic, at Γ and transverse, with each degenerate set given once. Stability away from Γ wasn't calculated.", "The remaining notes are on the crystal's structure and ground state.", "In our tests on oxides, the gap in r²SCAN with a U missed measured ones by 0.5 eV on average, and was about as often too wide as too narrow.", "r²SCAN+U can choose the wrong magnetic order, or give one to a crystal that really has none."], "structure": {"cell": {"a": 5.695, "b": 7.279, "c": 7.184, "beta": 113.67}, "sites": [["Na", "2e", 0.3763, 0.25, 0.805], ["Co", "2a", 0, 0, 0], ["H", "4f", 0.2974, 0.5904, 0.3777], ["H", "4f", 0.4244, 0.0715, 0.3065], ["S", "2e", 0.8522, 0.25, 0.3058], ["O", "2e", 0.1159, 0.25, 0.4557], ["O", "2e", 0.6688, 0.25, 0.4093], ["O", "4f", 0.2067, 0.5838, 0.8266], ["O", "4f", 0.3319, 0.5449, 0.2634], ["F", "2e", 0.1423, 0.25, 0.9887]], "relaxed_in": "r²SCAN+U (U = 2.3 eV on Co)", "starting_structure": "a measured one, of the deuterated compound, from the Crystallography Open Database"}, "values": {"static_permittivity": 6.76, "electronic_permittivity": 2.35, "ionic_permittivity": 4.41, "refractive_index": 1.53, "principal_refractive_indices": [1.514, 1.535, 1.554], "birefringence": 0.04, "reflectance_below_the_gap": 0.044, "electronic_polarisability_Å3_per_formula_unit": 10.1, "static_permittivity_tensor": [[6.08, 0, 0.57], [0, 8.56, 0], [0.57, 0, 5.64]], "electronic_permittivity_tensor": [[2.34, 0, -0.06], [0, 2.36, 0], [-0.06, 0, 2.36]], "born_charges_e": [{"site": "Na", "mean": 1.16, "tensor": [[1.14, 0, 0.05], [0, 1.17, 0], [0.05, 0, 1.16]]}, {"site": "Co", "mean": 2.16, "tensor": [[1.98, -0.14, -0.06], [-0.19, 2.29, 0.31], [-0.18, 0.13, 2.21]]}, {"site": "H1", "mean": 0.59, "tensor": [[0.45, -0.13, -0.22], [-0.11, 0.59, 0.32], [-0.2, 0.37, 0.72]]}, {"site": "H2", "mean": 0.6, "tensor": [[0.77, 0.4, 0.18], [0.29, 0.72, 0.1], [0.13, 0.07, 0.33]]}, {"site": "S", "mean": 3.47, "tensor": [[3.57, 0, -0.55], [0, 3.4, 0], [-0.19, 0, 3.43]]}, {"site": "O1", "mean": -1.29, "tensor": [[-1.49, 0, -0.46], [0, -0.93, 0], [-0.52, 0, -1.47]]}, {"site": "O2", "mean": -1.73, "tensor": [[-2.33, 0, 0.68], [0, -1.32, 0], [0.65, 0, -1.54]]}, {"site": "O3", "mean": -1.46, "tensor": [[-1.15, -0.26, 0.35], [-0.21, -1.77, 0.72], [0.27, 0.62, -1.46]]}, {"site": "O4", "mean": -1.06, "tensor": [[-1.05, 0.21, -0.15], [0.13, -1.01, -0.15], [-0.13, -0.18, -1.11]]}, {"site": "F", "mean": -1.1, "tensor": [[-0.91, 0, 0.02], [0, -1.64, 0], [0.05, 0, -0.75]]}], "infrared_active_frequencies_cm-1": [66, 89, 122, 131, 138, 151, 156, 162, 177, 192, 193, 228, 239, 250, 271, 285, 296, 363, 378, 389, 453, 458, 461, 504, 593, 602, 615, 670, 702, 774, 830, 880, 965, 1031, 1062, 1209, 1601, 1642, 3436, 3462, 3524, 3598], "permittivity_that_each_adds": [0.5, 0.61, 0.31, 0.24, 0.03, 0.01, 0.25, 0.3, 0.15, 0.17, 0.04, 0.02, 0.11, 0.23, 0.1, 0.25, 0.02, 0.05, 0.01, 0.06, 0.09, 0.01, 0.03, 0.16, 0.09, 0.07, 0.0, 0.02, 0.04, 0.16, 0.0, 0.01, 0.01, 0.11, 0.08, 0.04, 0.0, 0.01, 0.01, 0.01, 0.01, 0.02], "other_optical_frequencies_cm-1": [58, 97, 111, 117, 120, 128, 142, 188, 197, 204, 209, 243, 248, 262, 301, 332, 367, 426, 447, 468, 511, 594, 601, 639, 664, 698, 743, 749, 792, 967, 1048, 1097, 1202, 1676, 1710, 3444, 3475, 3522, 3545], "highest_polar_longitudinal_frequency_cm-1": 3636}, "ground_state": {"method": "r²SCAN+U", "program": "dft", "energy_above_hull_meV_per_atom": 0, "magnetic_order": "antiferromagnetic"}, "notes_on_the_results": {"notes": ["Of the 4.41 that the ions add to the mean permittivity, 0.61 comes from the vibration at 89 cm⁻¹ (kinetic energy 37% O, 35% Co and 21% Na) and 0.50 from that at 66 cm⁻¹ (54% O, 33% Na and 10% Co). The polar vibrations' mean frequency, weighted by what each adds and taken over inverse squares, is 127 cm⁻¹.", "The lowest optical vibration's kinetic energy is 70% O and 27% Na, and the highest one's 93% H.", "The structure's symmetry forbids piezoelectricity.", "For comparison, the crystal was relaxed again and calculated wholly in PBEsol, with a U of 3.32 eV on Co. Its volume there is 0.5% smaller. Its gap on the k-mesh is then 3.34 eV. That gives a mean electronic permittivity of 2.59 and a static one of 7.20, with the lowest vibration at 56 cm⁻¹. That relaxation, and any run in PBEsol with phonons or Berry phases, count in this record's times, but not in its values."]}, "run_times": {"this_property": ["r²SCAN+U finite-difference Γ-point phonons with their ground state (56 atoms, 24 k-points, spin-polarised): 37 min on 16 vCPUs (AMD EPYC).", "r²SCAN+U single point with Berry-phase polarisation, 48 runs (56 atoms, 48 k-points, spin-polarised): 22 s to 2.0 min each on 16 vCPUs (AMD EPYC), summing to 66 min.", "HSE06 single point (56 atoms, 6 k-points, spin-polarised): 59 s on 16 vCPUs (AMD EPYC).", "HSE06 DFPT permittivity and Born charges with their ground state (56 atoms, 6 k-points, further k-points of its own for the field's response, spin-polarised): 6.9 min on 32 vCPUs (AMD EPYC).", "PBEsol+U single point, 3 runs (56 atoms, spin-polarised): from 13 s (24 k-points) to 25 s (80 k-points) on 16 vCPUs (AMD EPYC), summing to 56 s.", "PBEsol+U search for the lowest filling of the orbitals (56 atoms, 6 k-points, spin-polarised, light settings): 5.7 min on 4 vCPUs (AMD EPYC).", "PBEsol+U relaxation (56 atoms, 24 k-points, spin-polarised, 8 steps): 26 s on 16 vCPUs (AMD EPYC).", "PBEsol+U single point with band energies, 2 runs (56 atoms, 80 k-points, spin-polarised): 44 s (bands at 40 k-points) and 58 s (bands at 69 k-points) on 16 vCPUs (AMD EPYC).", "PBEsol+U DFPT Γ-point phonons, permittivity and Born charges with their ground state (56 atoms, 24 k-points, spin-polarised): 2.7 h on 16 vCPUs (AMD EPYC).", "Together these used 76 vCPU-hours."]}}